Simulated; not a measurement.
{"property": "core-level binding energies and their shifts (XPS)", "surface": "Mo(110), with half a layer of O in threefold hollows (2×1)", "species": "H2O2 (hydrogen peroxide), after a reaction on the surface. It is split into 2 × OH (bonded to the surface's Mo). Within the adsorbate 1 O–O bond opened.", "structure_from": "r²SCAN+rVV10 in our DFT code relaxed it, after a search with a learned potential. That search was for the whole adsorbate and met this product on the way, so other products may lie lower, and the barrier to it wasn't calculated. In that functional it lies at -6.39 eV from the clean slab and the free adsorbate.", "series": ["Core levels of the products of the adsorption of oxidants on Mo(110), with half a layer of O in threefold hollows (2×1), changing the oxidant", "Core levels of the products of the adsorption of H2O2 on metals with adsorbed O, changing the metal, with its usual cover of O", "Core levels of the products of the adsorption of H2O2 on the metals, nitrides and oxides that meet in selective deposition, changing the surface"], "slab": "The slab was cut from the bulk crystal, with 4 atomic layers. The lowest 2 are held at the bulk's places. Here its cell has 64 Mo, 10 O and 2 H in all, on 1.12 nm², which makes 0.89 of the added species per nm². The pattern of O is borrowed from W(110).", "definition": "A binding energy is the energy that takes one electron out of that atom's core shell, with the other electrons relaxed and the nuclei held, as in the main line of an X-ray photoelectron spectrum (XPS). It counts from the Fermi level. For a shift from a gas, the clean face's work function is added. A shift is this line less the other, so that a positive one is a higher binding energy. Its initial-state part is the change in the depth of the shell's Kohn–Sham level without a hole, and its final-state part is the rest, which is negative where the hole is better screened. Satellites, multiplets and vibrations are left out.", "method": "Plane-wave PAW DFT in VASP 6.6.1, in r²SCAN, RPBE and PBEsol, all on that one structure, with a cutoff of 450 eV, real-space projectors, Gaussian smearing of 0.15 eV, a Γ-centred 3×3 mesh, and the Coulomb kernel cut off across the vacuum. The PAW files are Mo_sv, O and H. Each energy is the difference of two self-consistent total energies, with and without the hole (ΔSCF). The hole is spherical and has no spin, and the rest of the core is frozen. The runs have no spin. The electron goes to the Fermi level. Our own classical correction, for a charge and its mirror image with the calculated dipole, takes out the repulsion of the hole's periodic images. Charges are Bader's, from critic2, and count the hole's own. They're only a rough guide to a shift, since a hole makes its atom's basin swell, and the border between two atoms of one element moves easily. So a species' gain of Bader electrons overstates what the hole draws from the slab, most of all where its atom is bonded to the surface. A bond here is a distance within about 0.4 Å of the sum of two covalent radii.", "scale": "The calculation gives only differences, so each functional is made to match one measured line of each element, which no shift depends on: O 1s at 539.9 eV in H2O gas (as given by Ozaki et al., 2016); Mo 3d5/2 at 227.9 eV from the Fermi level in molybdenum (as given by the X-Ray Data Booklet).", "known_errors": "Our lab check was on faces of metals, clean and with atoms or small molecules. r²SCAN missed 19 measured shifts of the substrate's own top atoms by 0.07 eV on average, or 20% of their mean size (RPBE by 0.06 eV and PBEsol by 0.06 eV), and by 0.1 at most, and had the right sign in 15 of the 15 of 0.2 eV or more. It missed 34 binding energies by 0.20 eV on average, or 0.05% (RPBE by 0.26 eV and PBEsol by 0.27 eV), and by 0.7 at most. In a change of those from one species or surface to another it missed by 0.29 eV, or 23% of the changes' mean size. That met our own marks. On the molecules by which we chose the PAW files, r²SCAN's shifts differed on average from those of all-electron PySCF, whose whole core relaxes, by 0.03 eV for O (2%; 8 molecules; 0.05 eV in the final-state part alone) and 0.17 eV for Mo (3%; 4 molecules; 0.04 eV in the final-state part alone). In tests on Al, Cu or Ru, a line moved by 0.02 eV on average and 0.07 at most with the holes twice as far apart, at the same coverage (6 holes, in PBEsol); by 0.01 eV on average and 0.02 at most with a finer k-mesh (6 holes, in PBEsol); by 0.04 eV on average and 0.14 at most with a cutoff of 600 eV and exact projectors (6 holes, in r²SCAN). At the top of a tall species the holes' distance moved one by 0.11 eV. No thicker slab of a metal was tested. No shift of a surface species from a free molecule was checked against measurements, and such a one also has the error of the face's vacuum level. The lines are for this coverage, and include the field of the species in the other cells. In three PBEsol tests outside metals, a quarter of the coverage moved a line by 0.14 to 0.37 eV, or 14 to 27% of the species' change to the vacuum level. A line also depends on its structure: bonds 0.02 Å shorter moved one molecule's Hf 4f by 0.22 eV.", "substrate": {"about": "Its own lines are of a hole in a supercell of 64 atoms of the bulk crystal, at the slab's calculated lattice. The scales' crystals have lattices of their own, so even a pure metal's line can differ a little from the one that sets its scale.", "binding_energy_eV": {"Mo 3d5/2": {"r²SCAN": 227.9, "RPBE": 227.9, "PBEsol": 227.9}}, "clean_face's_work_function_eV": {"r²SCAN": 5.09, "RPBE": 4.9, "PBEsol": 5.16}, "work_function_with_the_species_in_r²SCAN_eV": 4.5}, "lines": [{"line": "O 1s", "atom": "O1", "which_is": "O in OH, bonded to H, and to 3 Mo of the surface", "atoms_like_it_with_itself": 2, "bond_lengths_ang": {"H": [0.97], "surface Mo": [2.11, 2.22, 2.25]}, "height_over_the_clean_face's_outermost_heavy_atom_ang": 0.3, "binding_energy_eV": {"r²SCAN": 532.11, "RPBE": 532.09, "PBEsol": 532.25}, "shifts": [{"from": "free H2O2's O bonded to H and O", "eV": {"r²SCAN": -3.67, "RPBE": -3.86, "PBEsol": -3.57}, "initial-state_part_in_r²SCAN_eV": 0.52, "final-state_part_in_r²SCAN_eV": -4.19}], "in_r²SCAN": {"bader_charge_without_and_with_the_hole_e": [-1.27, -0.89], "species'_gain_of_bader_electrons_with_the_hole": 0.45, "correction_for_the_hole's_images_already_included_eV": -0.01}}, {"line": "Mo 3d5/2", "atom": "Mo2", "which_is": "surface Mo bonded to O and 10 Mo, and to O of the species", "atoms_like_it_with_itself": 4, "bond_lengths_ang": {"O": [2.06], "Mo": "2.56 to 3.25", "species O": [2.25]}, "height_over_the_clean_face's_outermost_heavy_atom_ang": -1.1, "binding_energy_eV": {"r²SCAN": 228.13, "RPBE": 228.08, "PBEsol": 228.08}, "shifts": [{"from": "the substrate's own line", "eV": {"r²SCAN": 0.23, "RPBE": 0.19, "PBEsol": 0.19}, "initial-state_part_in_r²SCAN_eV": 0.36, "final-state_part_in_r²SCAN_eV": -0.13}], "in_r²SCAN": {"bader_charge_without_and_with_the_hole_e": [0.54, 0.09], "range_of_the_like_atoms'_initial-state_shifts_from_this_one_eV": [0.0, 0.07], "correction_for_the_hole's_images_already_included_eV": 0.0}}, {"line": "Mo 3d5/2", "atom": "Mo3", "which_is": "surface Mo bonded to 2 O and 10 Mo, and to O of the species", "atoms_like_it_with_itself": 2, "bond_lengths_ang": {"O": [2.04, 2.07], "Mo": "2.69 to 3.17", "species O": [2.22]}, "height_over_the_clean_face's_outermost_heavy_atom_ang": -1.1, "binding_energy_eV": {"r²SCAN": 228.4, "RPBE": 228.36, "PBEsol": 228.36}, "shifts": [{"from": "the substrate's own line", "eV": {"r²SCAN": 0.51, "RPBE": 0.46, "PBEsol": 0.46}, "initial-state_part_in_r²SCAN_eV": 0.64, "final-state_part_in_r²SCAN_eV": -0.13}], "in_r²SCAN": {"bader_charge_without_and_with_the_hole_e": [0.8, 0.34], "correction_for_the_hole's_images_already_included_eV": 0.0}}], "agreement_of_the_functionals": {"shifts_whose_sign_they_agree_on": 3, "shifts_whose_sign_they_disagree_on": 0, "their_mean_span": "0.13 eV, or 9% of the shifts' mean size"}, "clean_face's_top_atoms'_binding_energies_in_r²SCAN_eV": ["O bonded to 3 Mo, 0.0 Å deep: 530.12", "Mo bonded to 2 O and 10 Mo, 1.1 Å deep: 228.29", "Mo bonded to O and 10 Mo, 1.2 Å deep: 228.05", "Mo bonded to 14 Mo, 3.4 Å deep: 228.01"], "structure": {"about": "In Å, with z along the outward normal. The atoms with lines are numbered, and the rest of the species and the slab's nearest atoms follow.", "cell_ang": [[10.891, 0.0, 0.0], [-3.63, 10.268, 0.0], [0.0, 0.0, 20.0]], "atoms": ["O1 0.00 0.00 0.00", "Mo2 0.22 1.74 -1.40", "Mo3 -3.28 4.19 -1.39", "O -1.82 5.13 0.00", "H 0.20 -0.03 0.95", "H -1.62 5.10 0.95", "O -4.69 5.14 -0.27", "O 1.75 2.51 -0.24", "O -3.77 2.54 -0.25", "Mo 1.23 -0.97 -1.42", "Mo -0.59 4.17 -1.42", "Mo -1.46 -0.95 -1.39", "Mo -1.59 6.88 -1.40", "Mo -2.40 1.63 -1.42", "O 2.66 -0.08 -0.26", "O 0.84 5.06 -0.26", "Mo 1.28 2.91 -3.60", "Mo -0.54 0.34 -3.63", "Mo -2.35 5.47 -3.63", "Mo -4.18 2.89 -3.62", "Mo -4.22 6.77 -1.42", "Mo -6.07 4.28 -1.46", "O -2.87 0.00 -0.27", "Mo 3.12 1.56 -1.40", "Mo -1.46 2.90 -3.65", "O -0.07 7.65 -0.24", "Mo 2.22 4.13 -1.40", "Mo -5.18 1.71 -1.47", "Mo -5.07 5.46 -3.61", "Mo 2.18 0.33 -3.58"]}, "run_times": ["the ground state of a slab in VASP, in PBEsol and then RPBE and then r²SCAN (76 atoms): 2,032 s on 16 vCPUs (AMD EPYC).", "a core hole of a slab in VASP, in PBEsol and then RPBE and then r²SCAN, 3 runs (76 atoms): 1,776 to 2,960 s each on 16 vCPUs (AMD EPYC, Intel Xeon)."]}